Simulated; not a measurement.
{"formula": "Cs2RbYBr6", "space_group": "P2_1/c", "property": "band gap", "method": {"name": "HSE06, without phonons or spin–orbit coupling, but for the values that name the coupling", "program": "dft"}, "notes": ["Coordinates of k are in the reciprocal axes of the conventional cell."], "structure": {"cell": {"a": 7.902, "b": 8.659, "c": 14.13, "beta": 123.43}, "sites": [["Cs", "4e", 0.2226, 0.0772, 0.7527], ["Rb", "2a", 0, 0, 0], ["Y", "2d", 0.5, 0, 0.5], ["Br", "4e", 0.1654, 0.1679, 0.4611], ["Br", "4e", 0.2909, 0.7209, 0.4562], ["Br", "4e", 0.355, 0.0201, 0.2708]], "relaxed_in": "r²SCAN+rVV10", "starting_structure": "a calculated one from the Alexandria database"}, "values": {"band_gap_eV": 5.78, "gap_type": "indirect", "valence_top_at": "zone-boundary point k = (0, 0.5, 0)", "conduction_bottom_at": "Γ", "least_direct_gap_eV": 5.82, "least_direct_gap_at": "Γ", "band_gap_with_spin_orbit_eV": 5.69}, "ground_state": {"method": "r²SCAN+rVV10", "program": "dft", "energy_above_hull_meV_per_atom": 24, "band_gap_eV": 4.97, "magnetic_order": "none"}, "notes_on_the_results": {"notes": ["The gap with spin–orbit coupling is HSE06's, less the 0.09 eV that the coupling takes from the gap in r²SCAN on this structure.", "In r²SCAN the coupling makes the gap direct."], "on_the_method": {"known_error": "In our tests on ten ionic halides to which it gave 4 to 6 eV, HSE06 was 1.1 to 2.6 eV narrower than the measured band gap."}}, "run_times": {"this_property": ["HSE06 single point with band energies (20 atoms, 8 k-points, bands at 6 k-points): 20 s on 32 vCPUs (Intel Xeon).", "r²SCAN single point (20 atoms, 12 k-points): 8 s on 4 vCPUs (AMD EPYC).", "r²SCAN single point (20 atoms, 60 k-points): 11 s on 16 vCPUs (Intel Xeon).", "r²SCAN single point with band energies, 2 runs (20 atoms, 12 k-points): 12 s (bands at 33 k-points) and 57 s (bands at 56 k-points) on 16 vCPUs (Intel Xeon).", "r²SCAN+SOC single point with band energies (20 atoms, 12 k-points, with a search for the band edges over many further k-points): 26 s on 16 vCPUs (Intel Xeon).", "Together these used 39 vCPU-minutes.", "Of these, the runs added for a study of the band edges with spin–orbit coupling (methods run: r²SCAN, r²SCAN+SOC) used 29 vCPU-minutes.", "A calculation may also rest on runs that weren't added for it."]}}